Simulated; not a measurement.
{"formula": "La6FeBi2", "space_group": "Fm-3m", "property": "optical response and colour of a metal", "method": {"name": "r²SCAN+rVV10", "program": "dft", "known_error": "In our tests on 21 metals, its reflectance near 633 nm missed the measured one by 4 percentage points in the median, but by 19 to 28 in copper, TiN and AuAl₂, and in an earlier test by 38 in VN."}, "notes": ["The spectrum is that of independent particles, without local fields or spin–orbit coupling. The free electrons' damping isn't calculated, but taken as 0.1 eV. The transitions between bands are smeared by 0.1 eV, and their lifetimes, which would smooth peaks and dips, are left out.", "A reflectance is a flat surface's at normal incidence, and the colour is that of its mirror reflection in daylight. They and ε are means over polarisations. The film is free-standing and has that mean ε, and the sunlight is AM1.5G. The sphere is far smaller than the wavelength, and a value for a range is a mean over photon energy. The dip is the lowest clear local minimum from 390 to 750 nm, and its place is only rough.", "r²SCAN+rVV10 misplaces the f levels of La, so the transitions from or to them are unreliable.", "The lowest plasmon is taken as the first energy at which ε₁ rises through zero with an ε₂ under 2, or under 5 if that zero is sharp. The strongest peak of energy loss can lie far higher. Over 8 eV ε₁ often grazes zero, so the plasmon can be many eV wide, and another zero could have counted. Its energy hasn't been tested against measurement.", "The remaining notes are on the crystal's structure and ground state.", "r²SCAN puts the magnetic metals Cr, Fe and Co too low in energy beside many of their compounds, so one that has been made can seem unstable, most of all where that element is among its competing phases."], "caution": "The crystal's structure or ground state is in some doubt; see the notes after the results.", "values": {"unscreened_plasma_energy_of_free_electrons_eV": 2.97, "lowest_plasmon_eV": 9.94, "interband_onset_eV": null, "reflectance_percent": {"450 nm": 45, "550 nm": 54, "633 nm": 47, "650 nm": 46}, "permittivity_at_633_nm": {"ε1": 6.6, "ε2": 18}, "dip_in_reflectance": {"wavelength_nm": 690, "reflectance_percent": 44}, "interband_ε2": {"0.5 eV": 81, "0.75 eV": 50, "1 eV": 38, "1.25 eV": 26, "1.5 eV": 15, "2 eV": 19, "3 eV": 17, "5 eV": 8.3}, "colour_CIELAB": {"L*": 77, "a*": -6, "b*": 7, "C*": 9}, "sunlight_absorbed_by_an_opaque_piece_percent": 44, "daylight_through_a_10_nm_film_percent": 23, "absorption_of_a_small_sphere_in_water_um2_per_um3": {"400 to 700 nm": 14, "700 to 1350 nm": 7.0}, "mean_interband_ε2_from_800_to_2500_nm": 39}, "structure": {"cell": {"a": 10.33}, "sites": [["La", "24e", 0.2516, 0, 0], ["Fe", "4a", 0, 0, 0], ["Bi", "8c", 0.25, 0.25, 0.25]], "relaxed_in": "r²SCAN+rVV10", "starting_structure": "a calculated one from the Alexandria database"}, "ground_state": {"method": "r²SCAN+rVV10", "program": "dft", "energy_above_hull_meV_per_atom": 94, "magnetic_order": "none"}, "notes_on_the_results": {"notes": ["The mean ε₁ first rises through zero at 1.63 eV, but with an ε₂ of 14 that is too damped to count as a plasmon. The lowest zero that is sharp, or has little loss, is the plasmon at 9.94 eV.", "Up to 8 eV, the mean ε₂ of the transitions between bands has local peaks of 21 at 2.2 eV and 18 at 3.2 eV. It is already over 1 at 0.3 eV, the lowest energy that is looked at, so no onset is given. A clear window, in which it stays under 1 just above the plasmon, is looked for only where the plasmon lies under 5 eV.", "Between 0.5 and 5 eV, a small sphere of it in water absorbs with its most prominent peak at 1.60 eV, where its cross-section for each volume is 12 μm² per μm³ and ε is −0.88 + 14i. By 5 eV that cross-section has risen further, to 59. The sphere's plasmon needs ε₁ near −3.5 and a small ε₂.", "The remaining notes are on the crystal's structure and ground state.", "Another structure of this formula, one built by analogy in space group Amm2, lies 10 meV per atom below the crystal."]}, "run_times": {"this_property": ["r²SCAN+rVV10 single point with independent-particle optics (9 atoms, 6×6×6 k-mesh, 209 bands, k·p interpolation between the k-points): 66 s on 4 vCPUs (AMD EPYC)."]}}